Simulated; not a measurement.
{"material": "amorphous Si₆₅N₃₅ at 2.403 g/cm³", "nominal_atomic_percent": {"N": 35.0, "Si": 65.0}, "how_its_cells_were_made": "Learned potentials (NEPs) cooled 6 melts of about 99 atoms (starting temperature 3200 to 3600 K) at 5.6 to 24 K/ps, at the stated density. Of several coolings of each, the amorphous one of lowest energy was annealed by the learned potential PET-MAD. The amorphous ones were 6 from NEP89. VASP, in r²SCAN+rVV10 without spin, then relaxed each glass's atoms at 0 K. Springs hindered gas molecules from forming while it was hot. The density is an input. So fast a quench leaves far more dangling bonds than a real film has, and the composition may really crystallise or unmix.", "cell": "Number 4 of 6. One cell's values scatter about the glass's.", "atoms_in_the_cell": {"N": 34, "Si": 64}, "structure": {"method": "A learned potential's quench, last relaxed in r²SCAN+rVV10 by our DFT code.", "cubic_cell_side_angstrom": 11.625, "positions_angstrom": {"N": [[9.47, 5.48, 2.0], [11.6, 8.54, 5.1], [4.97, 4.33, 11.42], [0.42, 5.74, 0.21], [2.62, 5.36, 4.49], [7.03, 7.59, 7.28], [11.08, 3.37, 1.07], [4.1, 3.0, 3.54], [2.88, 8.12, 5.57], [6.94, 5.61, 0.48], [0.43, 6.0, 6.11], [6.46, 3.19, 1.97], [9.86, 5.44, 10.8], [0.96, 8.08, 7.68], [6.66, 3.73, 4.7], [3.2, 4.28, 9.33], [2.09, 4.4, 2.01], [10.78, 7.63, 9.91], [4.73, 8.27, 3.4], [8.76, 7.74, 0.57], [8.12, 10.42, 1.29], [5.13, 6.2, 5.09], [5.17, 4.23, 7.16], [5.42, 6.04, 9.29], [8.03, 7.05, 9.45], [0.76, 5.44, 8.92], [11.51, 4.55, 3.69], [9.6, 6.58, 4.66], [3.05, 6.04, 7.26], [7.27, 6.93, 3.05], [9.39, 8.9, 3.23], [4.8, 5.46, 2.49], [10.71, 10.11, 8.37], [9.96, 7.56, 7.26]], "Si": [[2.08, 8.19, 1.16], [0.07, 9.56, 1.48], [9.18, 1.24, 4.43], [2.91, 1.22, 6.1], [9.31, 9.15, 1.48], [5.62, 10.52, 5.81], [10.99, 9.52, 3.76], [1.08, 1.27, 2.86], [7.95, 0.21, 2.43], [9.25, 7.09, 10.64], [0.75, 0.11, 0.72], [1.58, 3.84, 8.75], [2.03, 10.76, 10.35], [3.41, 4.55, 3.16], [8.53, 6.72, 7.76], [3.42, 6.46, 5.6], [7.51, 9.01, 6.32], [0.11, 2.04, 9.41], [11.46, 6.05, 10.24], [3.59, 9.33, 2.53], [7.06, 1.87, 0.95], [8.66, 1.91, 10.78], [3.96, 9.19, 4.73], [1.24, 11.25, 6.34], [10.79, 7.15, 5.76], [8.43, 3.6, 4.92], [1.38, 8.87, 6.13], [5.84, 2.69, 3.53], [1.02, 4.8, 5.02], [4.25, 5.17, 8.21], [7.88, 11.53, 9.67], [6.38, 7.52, 8.95], [0.45, 11.29, 8.59], [1.35, 6.39, 7.58], [5.31, 0.54, 0.18], [5.53, 6.77, 3.45], [7.64, 3.42, 9.21], [8.07, 6.44, 1.52], [1.98, 5.78, 0.91], [10.58, 2.66, 7.42], [1.26, 3.01, 6.53], [6.33, 5.04, 10.47], [4.29, 11.33, 9.74], [11.03, 8.41, 8.39], [3.49, 4.91, 10.89], [8.87, 1.0, 6.77], [10.88, 1.94, 11.62], [4.81, 0.49, 7.47], [0.58, 3.5, 2.41], [5.76, 4.63, 1.3], [2.91, 8.53, 10.6], [8.82, 4.33, 7.3], [3.22, 1.44, 3.72], [4.33, 11.52, 2.25], [11.34, 0.19, 4.5], [6.08, 0.23, 3.79], [10.52, 4.96, 0.69], [6.87, 1.45, 8.12], [9.07, 10.56, 7.84], [6.91, 10.47, 11.55], [9.82, 5.12, 3.68], [8.41, 7.81, 4.17], [5.72, 4.71, 5.73], [5.25, 9.17, 10.34]]}}, "density": {"method": "It's an input.", "g_per_cm3": 2.4}, "pressure": {"method": "The static pressure at that density, in r²SCAN+rVV10 by our DFT code.", "known_error": "It was within 1.5 GPa of VASP's in 19 films. It depends on the quench, and isn't a prediction of a deposited film's stress.", "gpa": -5.9}, "thermal_conductivity": {"method": "Calculated by the harmonic theory of Allen and Feldman, in r²SCAN+rVV10 without spin, by our plane-wave PAW DFT code. That relaxed the cell's atoms again at its volume, to 0.003 eV/Å, and found its force constants by perturbation theory, at 500 eV and the k-point (¼, ¼, ¼). They were interpolated to 4×4×4 wavevectors, with the long-ranged forces of the Born charges. A mode's diffusivity sums its couplings to the others by the heat flux, and we gave that sum's delta function a Gaussian's standard deviation of 1.4 meV, which is four spacings of the lower half of the modes. The modes have Bose–Einstein statistics, and the structure is frozen at every temperature. Anharmonicity, the long free paths of sound waves, any electrons' heat and a film's interfaces are left out.", "known_error": "It failed its check, and can read far too low. For 17 films of silicon nitride, silicon and carbon at room temperature, it gave a median 0.7 of the measured value, and 0.4 to 1.0 for eight in ten. It told them apart no better than one constant does. Hydrogenated silicon came out at a third of the measured value, and a bulk diamond-like carbon at under a tenth. Three carbon films read 0.8 to 1.5 at room temperature, and 0.4 to 0.9 at 100 K.", "cautions": ["Some of these results are doubtful; see the notes after them."], "at_300_k_w_per_m_k": 0.944, "along_x_y_and_z_at_300_k_w_per_m_k": [1.0, 0.75, 1.08], "by_temperature_w_per_m_k": {"100 K": 0.468, "150 K": 0.672, "200 K": 0.802, "250 K": 0.887, "300 K": 0.944, "400 K": 1.01, "500 K": 1.05, "600 K": 1.07}, "notes_on_the_results": {"cautions": ["In this cell, halving or doubling the Gaussian changes the value at 300 K by 10%.", "In this cell, halving or doubling the Gaussian changes the value at 100 K by 20%."]}}, "dielectric_response": {"method": "Perturbation theory in r²SCAN+rVV10 by our DFT code, on a shifted 2×2×2 mesh, with the ions' part from the harmonic modes at Γ. One soft mode can dominate that part in a cell.", "known_error": "These weren't checked against measurements, and defect levels in a quenched cell's gap can inflate them. In 16 cells the electronic constant was a median 7% above that of a method in VASP, and the static one 11%.", "electronic_dielectric_constant": 8.77, "static_dielectric_constant": 11.6, "mean_born_charges_e": {"N": -3.0, "Si": 1.59}}, "run_times": ["r²SCAN+rVV10 relaxation, perturbation theory with a field and Allen–Feldman sums in our DFT code (98 atoms): 511 s on 16 vCPUs (AMD EPYC)."]}